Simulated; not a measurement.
{"formula": "CoRh5Ga6", "space_group": "Immm", "property": "plasma frequency and Fermi velocity", "method": {"name": "r²SCAN", "program": "The DFT code and BoltzTraP2 26.3.1", "known_error": "In our tests on 28 metals, its plasma frequencies missed the measured ones by 13% in the median and were mostly too high, most of all in the magnets Fe and FeSn, at 1.7 and 2.6 times the measured."}, "notes": ["The sums over the Fermi surface are at 300 K, without spin–orbit coupling. The plasma frequency is Drude's, unscreened. All electrons are taken to have one mean free path λ, which isn't calculated. Correlations that make electrons heavier are left out.", "These are the figures of the magnetic order that is given, and can change much with that order.", "The remaining notes are on the crystal's structure and ground state.", "r²SCAN puts the magnetic metals Cr, Fe and Co too low in energy beside many of their compounds, so one that has been made can seem unstable, most of all where that element is among its competing phases.", "r²SCAN can give a metal moments that are too large, or that the real one lacks, and can choose the wrong order."], "caution": "Some of these results are doubtful; see the notes after them.", "values": {"plasma_frequency_eV": 3.75, "rms_fermi_velocity_1e5_m_per_s": 4.52, "resistivity_times_mean_free_path_1e-16_ohm_m2": 19.5, "lowest_plasma_frequency_eV": 3.55, "highest_plasma_frequency_eV": 4.05, "resistivity_times_mean_free_path_along_best_axis_1e-16_ohm_m2": 15.7, "resistivity_times_mean_free_path_along_worst_axis_1e-16_ohm_m2": 22.8}, "structure": {"cell": {"a": 4.219, "b": 5.973, "c": 12.677}, "sites": [["Co", "2a", 0, 0, 0], ["Rh", "2d", 0.5, 0, 0.5], ["Rh", "4i", 0, 0, 0.3344], ["Rh", "4j", 0.5, 0, 0.1683], ["Ga", "4h", 0, 0.2581, 0.5], ["Ga", "8l", 0, 0.2461, 0.1638]], "relaxed_in": "r²SCAN", "starting_structure": "a calculated one from the Alexandria database"}, "ground_state": {"method": "r²SCAN", "program": "dft", "energy_above_hull_meV_per_atom": 7, "magnetic_order": "antiferromagnetic"}, "notes_on_the_results": {"notes": ["The plasma frequency is 4.05 eV along b, 3.63 along a and 3.55 along c, with a root mean square of 3.75. On their own k-mesh, these sums have 0.35 states per eV and atom at the Fermi level.", "The resistivity times λ is 15.7 × 10⁻¹⁶ Ω m² along b, 21.6 along a and 22.8 along c, with a harmonic mean of 19.5.", "A check of the slopes at some points suggests that the interpolation makes the plasma frequency about 4% too low."]}, "run_times": {"this_property": ["r²SCAN single point with band energies, 60 runs (24 atoms, 288 k-points, spin-polarised): from 57 s (bands at 72 k-points) to 3.2 min (bands at 320 k-points) on 16 vCPUs (AMD EPYC), summing to 2.3 h.", "BoltzTraP2, band interpolation and Boltzmann transport, 4 runs (24 atoms, 20 bands): from 6 s (72 irreducible k-points) to 19 s (1,352 irreducible k-points) on 4 vCPUs (AMD EPYC), summing to 43 s.", "BoltzTraP2, band interpolation and Boltzmann transport, 2 runs (24 atoms, 20 bands): 65 s (4,016 irreducible k-points) and 6.8 min (11,740 irreducible k-points) on 32 vCPUs.", "Together these used 42 vCPU-hours."]}}